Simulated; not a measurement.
{"formula": "Ti2VRh5", "space_group": "Pbam", "property": "orbital make-up of the electronic states", "method": {"name": "r²SCAN, with Löwdin's projections of the states", "program": "our DFT code", "known_error": "In our tests on 61 crystals, our DFT code and VASP agreed within 0.05 eV on a centre and 1 point on a share nine times in ten, but another choice of orbitals often changes a share by 10 to 60% of itself, and typically moves a centre by 0.1 eV, or by 0.3 for an early metal's d and 0.7 for a metal's p."}, "notes": ["Our DFT code projects the states on free atoms' orbitals, made orthogonal by Löwdin's method, and our own script averages over energy, so counts and shares are approximate.", "A shell's centre is the mean energy of the middle 80% of its filled states, over all its element's atoms, and its marks are the means around their 10% and 90% points. Its count includes its share of the bonds, so a formally empty shell has one too.", "Energies are from the Fermi level, and states are counted down to −12 eV, or −17 for Ti 3d and V 3d. A shell may have gaps between its marks, so its centre is a mean and needn't be a level. Weight in a distant band can pull a mark far out, and the centre too.", "Densities of states are of both spins, and are converged to about 5%, except beside narrow peaks and in dips. Those at the Fermi level are averaged over about 0.1 eV, so beside a steep edge they take in its tail.", "The rest of the states lies in shells that aren't named, such as most elements' outer s, or in no orbital, as between the atoms. Most metals' empty p shells aren't projected on, so their neighbours' counts and shares take in part of that weight."], "structure": {"cell": {"a": 5.346, "b": 10.404, "c": 4.05}, "sites": [["Ti", "4g", 0.1651, 0.356, 0], ["V", "2b", 0, 0, 0.5], ["Rh", "2d", 0, 0.5, 0.5], ["Rh", "4g", 0.1858, 0.1044, 0], ["Rh", "4h", 0.0926, 0.7658, 0.5]], "relaxed_in": "r²SCAN", "starting_structure": "a calculated one from the Alexandria database"}, "values": {"filled_shells": {"Ti 3d": {"electrons_per_atom": 2.7, "centre_eV": -2.87, "lower_mark_eV": -5.1, "upper_mark_eV": -0.7}, "V 3d": {"electrons_per_atom": 3.7, "centre_eV": -2.91, "lower_mark_eV": -5.0, "upper_mark_eV": -0.6}, "Rh 4d": {"electrons_per_atom": 8.3, "centre_eV": -3.26, "lower_mark_eV": -5.1, "upper_mark_eV": -1.3}}, "states_at_the_fermi_level_per_eV_per_atom": 0.53, "mean_states_per_eV_per_atom_in_ranges_from_the_fermi_level": {"−1.5 to 0 eV": 0.71, "−0.3 to 0 eV": 0.49, "0 to 0.3 eV": 0.74, "0 to 1.5 eV": 1.24}, "shares_at_the_fermi_level_percent": {"Rh 4d": 45, "V 3d": 27, "Ti 3d": 16, "the rest": 12}, "states_at_the_fermi_level_per_eV_per_atom_of_its_element": {"Ti 3d": 0.34, "V 3d": 1.15, "Rh 4d": 0.39}}, "ground_state": {"method": "r²SCAN", "program": "our DFT code", "energy_above_hull_meV_per_atom": 0, "magnetic_order": "none"}, "notes_on_the_results": {"notes": ["Within 1.5 eV of the Fermi level the density of states, per eV and atom and averaged over about 0.1 eV, is highest (1.71) at +1.40 eV. Within 1.5 eV of the Fermi level it is lowest (0.48) at −0.15 eV."]}, "run_times": {"this_property": ["Our DFT code, r²SCAN single point with density of states (16 atoms, 252 k-points, 1,344-point k-mesh for the density of states): 92 s on 16 vCPUs (Intel Xeon)."]}}